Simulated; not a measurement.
{"formula": "Pb7O4(BO3)Br3", "space_group": "C2/c", "property": "relaxed structure and ground state", "method": {"name": "r²SCAN+D4", "program": "dft", "in_general": "The crystal is relaxed with density functional theory in a plane-wave PAW code, using r²SCAN+D4, with spin. That is r²SCAN, a meta-GGA functional, with the D4 correction for dispersion forces. DFT starts from a learned potential's guess (PET-MAD or PET-OMat) where that lies near the starting structure, and from the starting structure too where the guess goes far. A few collinear magnetic orders are tried wherever a moment survives, and the relaxation keeps the starting symmetry unless such an order lowers it. All this is at 0 K, for perfectly ordered crystals, without zero-point energy, spin–orbit coupling or a Hubbard U. D4 adds an attraction between pairs of atoms, whose strength goes by their elements, their numbers of neighbours and their estimated charges, and a term for triples. For many elements the pairs' strength can change abruptly with the number of neighbours, which put steps of up to 40 meV per atom in the energies of their measured crystals as we scaled the cells. Such steps turned up with Be, Na, Mg, K, Ca, Cr, Mn, Fe, Co, Ni, Rb, Sr, Tc, Ru, Pd, In, Sn, Cs, Ba, Eu, Re, Os, Tl and Pb, though seldom with some of them. Smaller ones, of up to about 7 meV per atom, also turned up with some of the other elements, most often Mo and W.", "caveats": ["Spin–orbit coupling, which is left out, may narrow this gap. In our tests on 186 insulators with lead, pooled over methods from PBE and r²SCAN to hybrids and G₀W₀, it took 0.3 eV off the gap in the median, and up to 1.4."]}, "notes": ["The dispersion term of r²SCAN+D4 can change abruptly with an atom's number of neighbours. As we scaled measured crystals' cells, this put steps of up to 13 meV per atom in the energies of some with Pb. We didn't check this crystal or its elements' references for such a step. One could make its cell and energy wrong."], "structure": {"cell": {"a": 16.317, "b": 8.942, "c": 21.371, "beta": 98.09}, "sites": [["Pb", "8f", 0.032, 0.1523, 0.9471], ["Pb", "8f", 0.0388, 0.2388, 0.1141], ["Pb", "8f", 0.1117, 0.4605, 0.5148], ["Pb", "8f", 0.1149, 0.3661, 0.6831], ["Pb", "8f", 0.1396, 0.2333, 0.283], ["Pb", "8f", 0.1898, 0.0647, 0.5768], ["Pb", "8f", 0.2296, 0.167, 0.8533], ["B", "8f", 0.2173, 0.0029, 0.7145], ["O", "8f", 0.0157, 0.3466, 0.0185], ["O", "8f", 0.0653, 0.0448, 0.0493], ["O", "8f", 0.1025, 0.2604, 0.5891], ["O", "8f", 0.1429, 0.4222, 0.1244], ["O", "8f", 0.1898, 0.1047, 0.1705], ["O", "8f", 0.2276, 0.0354, 0.2779], ["O", "8f", 0.2335, 0.1461, 0.6965], ["Br", "4c", 0.25, 0.25, 0], ["Br", "4e", 0, 0.9569, 0.25], ["Br", "8f", 0.0754, 0.4631, 0.85], ["Br", "8f", 0.1685, 0.1416, 0.4162]], "relaxed_in": "r²SCAN+D4", "starting_structure": "a measured one from the Crystallography Open Database", "before_relaxation": {"space_group": "C2/c", "cell": {"a": 16.197, "b": 8.928, "c": 21.278, "beta": 97.88}, "sites": [["Pb", "8f", 0.0327, 0.1523, 0.9465], ["Pb", "8f", 0.0384, 0.2387, 0.1143], ["Pb", "8f", 0.1122, 0.4602, 0.5144], ["Pb", "8f", 0.1144, 0.3654, 0.6833], ["Pb", "8f", 0.1393, 0.2347, 0.2827], ["Pb", "8f", 0.1901, 0.0647, 0.5756], ["Pb", "8f", 0.2295, 0.1655, 0.8533], ["B", "8f", 0.2165, 0.0036, 0.716], ["O", "8f", 0.0158, 0.3455, 0.0181], ["O", "8f", 0.066, 0.0442, 0.0491], ["O", "8f", 0.1024, 0.2611, 0.5892], ["O", "8f", 0.1428, 0.4212, 0.1253], ["O", "8f", 0.1899, 0.1037, 0.1706], ["O", "8f", 0.2286, 0.0388, 0.279], ["O", "8f", 0.2336, 0.1463, 0.6986], ["Br", "4c", 0.25, 0.25, 0], ["Br", "4e", 0, 0.9516, 0.25], ["Br", "8f", 0.0765, 0.4611, 0.8505], ["Br", "8f", 0.1693, 0.1418, 0.417]]}}, "values": {"volume_Å3_per_atom": 21.44, "density_g_per_cm3": 7.8, "formation_energy_eV_per_atom": -1.483, "band_gap_eV": 2.26, "least_direct_gap_eV": 2.3, "magnetic_order": "none"}, "measured": ["Measured at an unlisted temperature: a = 16.197 Å, b = 8.928 Å, c = 21.278 Å and β = 97.88° (Dong et al., Inorganic Chemistry, 2013; COD 4336254). The relaxed volume is 1.3% larger. In the measured cell, the relaxed fractional coordinates put every atom within 0.05 Å of its measured place."], "notes_on_the_results": {"notes": ["Relaxed Pb₇O₄(BO₃)Br₃: space group C2/c, 72 atoms in the primitive cell, 21.44 Å³ per atom, 7.80 g/cm³", "Neighbours: Pb1 has 4 O (1 at 2.35, 2 at 2.38 and 1 at 2.42 Å), 3 Br (1 at 3.57, 1 at 3.60 and 1 at 3.68 Å) and 2 Pb at 3.64 and 3.67 Å [1 more Br at 4.28 Å]. Pb2 has 4 O (3 at 2.24 to 2.35 and 1 at 2.85 Å), 3 Br (1 at 3.40, 1 at 3.47 and 1 at 3.96 Å) and 9 Pb at 3.64 to 3.96 Å [1 more Br at 4.49 Å]. Pb3 has 4 O (2 at 2.34, 1 at 2.41 and 1 at 2.55 Å) and 2 Br at 3.48 and 3.55 Å [2 more Br at 3.74 to 3.79 Å]. Pb4 has 4 O (2 at 2.20 to 2.35 and 2 at 2.73 to 2.75 Å, the nearest two 82° apart), 3 Br (1 at 3.21, 1 at 3.81 and 1 at 3.83 Å) and 6 Pb at 3.69 to 4.07 Å [1 more Br at 4.37 Å]. Pb5 has 3 O (1 at 2.29, 1 at 2.32 and 1 at 2.89 Å, the nearest two 80° apart) and 3 Br (1 at 2.94, 1 at 3.31 and 1 at 3.37 Å). Pb6 has 4 O at 2.26 to 2.66 Å and 3 Br (2 at 3.47 and 1 at 3.49 Å) [1 more Br at 4.03 Å]. Pb7 has 3 O (1 at 2.22, 1 at 2.42 and 1 at 2.52 Å) and 3 Br (1 at 3.19, 1 at 3.29 and 1 at 3.65 Å) [1 more O at 3.37 Å]. B has 3 O (1 at 1.37 and 2 at 1.38 Å). O1, O2 and O3 have 4 Pb at 2.20 to 2.42 Å. O4 has 4 Pb (1 at 2.22, 2 at 2.35 and 1 at 2.55 Å). O5 has 1 B at 1.38 Å and 4 Pb (2 at 2.51 to 2.52 and 2 at 2.85 to 2.89 Å). O6 has 1 B at 1.38 Å and 3 Pb (1 at 2.29, 1 at 2.42 and 1 at 2.73 Å). O7 has 1 B at 1.37 Å and 3 Pb (1 at 2.32, 1 at 2.66 and 1 at 2.75 Å). Br1 has 8 Pb at 3.19 to 3.68 Å. Br2 has 6 Pb (2 at 3.37, 2 at 3.83 and 2 at 3.96 Å, the nearest two 86° apart). Br3 has 7 Pb at 3.21 to 3.81 Å. Br4 has 6 Pb at 2.94 to 3.57 Å. The shortest Pb–B distance is 2.96 Å.", "Formation energy: −1.483 eV per atom, from fcc Pb (space group Fm-3m), α-rhombohedral B (space group R-3m), O₂ molecules and solid Br₂ (space group Cmce).", "Magnetism: no moments survive from a start with parallel spins.", "Band gap (r²SCAN+D4): 2.26 eV, indirect, from a point near k = (0, 0.35, 0) to Γ. At their nearest, the two edges' k-points lie 0.25 Å⁻¹ apart. The least direct gap is 2.30 eV, at Γ. Spin–orbit coupling, which is left out, may narrow this gap. In our tests on 186 insulators with lead, pooled over methods from PBE and r²SCAN to hybrids and G₀W₀, it took 0.3 eV off the gap in the median, and up to 1.4. Here k is in the reciprocal axes of the conventional cell."]}, "run_times": {"this_calculation": ["The learned potential PET-MAD, first guess at the structure, which DFT may not use (72 atoms): 17 s on 4 vCPUs (AMD EPYC).", "r²SCAN+D4 single point (72 atoms, 9 k-points, spin-polarised): 45 s on 16 vCPUs (AMD EPYC).", "r²SCAN+D4 relaxation, 2 runs (72 atoms): 52 s (30 k-points, 3 steps) and 89 s (9 k-points, 10 steps) on 16 vCPUs (AMD EPYC).", "r²SCAN+D4 single point with band energies, 2 runs (72 atoms, 9 k-points): 40 s (bands at 13 k-points) and 63 s (bands at 32 k-points) on 16 vCPUs (AMD EPYC).", "Together these used 78 vCPU-minutes."]}}